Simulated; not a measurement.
{"formula": "RbMnGaF6", "space_group": "P312", "property": "band gap", "method": {"name": "HSE06, without phonons or spin–orbit coupling", "program": "dft"}, "notes": ["Excitations within a partly filled d shell can absorb light far below this gap.", "Coordinates of k are in the reciprocal axes of the conventional cell.", "The remaining notes are on the crystal's structure and ground state.", "r²SCAN+U can choose the wrong magnetic order, or give one to a crystal that really has none."], "caution": "The crystal's structure or ground state is in some doubt; see the notes after the results.", "values": {"band_gap_eV": 5.08, "gap_type": "direct", "valence_top_at": "Γ", "conduction_bottom_at": "Γ", "least_direct_gap_eV": 5.08, "sizes_of_the_largest_moments_within_atomic_spheres_μB": {"Mn": 4.29}}, "structure": {"cell": {"a": 5.431, "c": 5.972}, "sites": [["Rb", "1a", 0, 0, 0], ["Mn", "1d", "1/3", "2/3", 0.5], ["Ga", "1f", "2/3", "1/3", 0.5], ["F", "6l", 0.3956, 0.0305, 0.6807]], "relaxed_in": "r²SCAN+U (U = 1.7 eV on Mn)", "starting_structure": "a calculated one from the Alexandria database"}, "ground_state": {"method": "r²SCAN+U", "program": "dft", "energy_above_hull_meV_per_atom": 11, "band_gap_eV": 3.93, "magnetic_order": "ferromagnetic", "kind_of_order_is_decided_in_this_method": false}, "notes_on_the_results": {"notes": ["Both edges belong to the majority spin.", "The valence bands are as high at a point near k = (0, 0, 0.25), to within 0.01 eV.", "The remaining notes are on the crystal's structure and ground state.", "The magnetic order is undecided, since the lowest states are too close to rank with confidence.", "The gap depends on the order: in r²SCAN+U and on the same k-points, another state, with opposed spins and no net moment, has a gap that is 0.14 eV wider."], "on_the_method": {"known_error": "We have no test on such salts of divalent manganese, and in our tests on ten ionic halides without moments, to which it gave 4 to 6 eV, HSE06 was 1.1 to 2.6 eV narrower than the measured band gap."}}, "run_times": {"this_property": ["HSE06 single point with band energies (9 atoms, 4×4×4 k-mesh, bands at 1 k-point, spin-polarised): 26 s on 16 vCPUs (Intel Xeon)."]}}